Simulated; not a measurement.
{"formula": "KNaMn2Cl6", "space_group": "C2/c", "property": "band gap", "method": {"name": "HSE06, without phonons or spin–orbit coupling", "program": "dft"}, "notes": ["Excitations within a partly filled d shell can absorb light far below this gap.", "The remaining notes are on the crystal's structure and ground state.", "r²SCAN+U+rVV10 can choose the wrong magnetic order, or give one to a crystal that really has none."], "values": {"band_gap_eV": 5.56, "gap_type": "direct", "valence_top_at": "Γ", "conduction_bottom_at": "Γ", "least_direct_gap_eV": 5.56, "sizes_of_the_largest_moments_within_atomic_spheres_μB": {"Mn": 4.31}}, "structure": {"cell": {"a": 12.883, "b": 12.67, "c": 6.942, "beta": 98.13}, "sites": [["K", "4e", 0, 0.0929, 0.25], ["Na", "4e", 0, 0.7251, 0.25], ["Mn", "8f", 0.1908, 0.4129, 0.2898], ["Cl", "8f", 0.1197, 0.2722, 0.1031], ["Cl", "8f", 0.1255, 0.1023, 0.6562], ["Cl", "8f", 0.1358, 0.4269, 0.6103]], "relaxed_in": "r²SCAN+U+rVV10 (U = 1.7 eV on Mn)", "starting_structure": "a calculated one from the Alexandria database"}, "ground_state": {"method": "r²SCAN+U+rVV10", "program": "dft", "energy_above_hull_meV_per_atom": 87, "band_gap_eV": 4.71, "magnetic_order": "antiferromagnetic"}, "notes_on_the_results": {"on_the_method": {"known_error": "We have no test on such salts of divalent manganese, and in our tests on ten ionic halides without moments, to which it gave 4 to 6 eV, HSE06 was 1.1 to 2.6 eV narrower than the measured band gap."}}, "run_times": {"this_property": ["HSE06 single point with band energies (20 atoms, 12 k-points, bands at 3 k-points, spin-polarised): 56 s on 16 vCPUs (Intel Xeon)."]}}